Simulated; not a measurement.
{"formula": "La6AgAl2", "space_group": "Immm", "property": "orbital make-up of the electronic states", "method": {"name": "r²SCAN, with Löwdin's projections of the states", "program": "our DFT code", "known_error": "In our tests on 61 crystals, our DFT code and VASP agreed within 0.05 eV on a centre and 1 point on a share nine times in ten, but another choice of orbitals often changes a share by 10 to 60% of itself, and typically moves a centre by 0.1 eV, or by 0.3 for an early metal's d and 0.7 for a metal's p."}, "notes": ["Our DFT code projects the states on free atoms' orbitals, made orthogonal by Löwdin's method, and our own script averages over energy, so counts and shares are approximate.", "A shell's centre is the mean energy of the middle 80% of its filled states, over all its element's atoms, and its marks are the means around their 10% and 90% points. Its count includes its share of the bonds, so a formally empty shell has one too.", "Energies are from the Fermi level, and states are counted down to −12 eV, or −17 for La 5d and Al 3p. A shell may have gaps between its marks, so its centre is a mean and needn't be a level. Weight in a distant band can pull a mark far out, and the centre too.", "Densities of states are of both spins, and are converged to about 5%, except beside narrow peaks and in dips. Those at the Fermi level are averaged over about 0.1 eV, so beside a steep edge they take in its tail.", "The rest of the states lies in shells that aren't named, such as most elements' outer s, or in no orbital, as between the atoms. Most metals' empty p shells aren't projected on, so their neighbours' counts and shares take in part of that weight.", "The d shell of La is wide enough to take in part of the neighbours' states, so its weight in the filled states and at the Fermi level can be too high.", "The f shell of La is empty in the free atom, so its count is mixed in from other states, and its weight in the filled states and at the Fermi level depends much on the projection."], "values": {"filled_shells": {"La 5d": {"electrons_per_atom": 2.2, "centre_eV": -1.1, "lower_mark_eV": -3.5, "upper_mark_eV": -0.2}, "La 4f": {"electrons_per_atom": 0.1, "centre_eV": -0.76, "lower_mark_eV": -3.1, "upper_mark_eV": -0.1}, "Ag 4d": {"electrons_per_atom": 9.7, "centre_eV": -4.87, "lower_mark_eV": -5.0, "upper_mark_eV": -4.7}, "Al 3p": {"electrons_per_atom": 2.1, "centre_eV": -1.33, "lower_mark_eV": -3.5, "upper_mark_eV": -0.3}}, "states_at_the_fermi_level_per_eV_per_atom": 1.05, "mean_states_per_eV_per_atom_in_ranges_from_the_fermi_level": {"−1.5 to 0 eV": 1.09, "−0.3 to 0 eV": 1.11, "0 to 0.3 eV": 1.23, "0 to 1.5 eV": 1.42}, "shares_at_the_fermi_level_percent": {"La 5d": 69, "Al 3p": 11, "La 4f": 6, "Ag 4d": 1, "the rest": 13}, "states_at_the_fermi_level_per_eV_per_atom_of_its_element": {"La 5d": 1.09, "La 4f": 0.1, "Ag 4d": 0.095, "Al 3p": 0.52}}, "structure": {"cell": {"a": 10.13, "b": 10.536, "c": 10.84}, "sites": [["La", "8l", 0, 0.2891, 0.3275], ["La", "8m", 0.1937, 0, 0.2578], ["La", "8n", 0.1724, 0.265, 0], ["Ag", "2a", 0, 0, 0], ["Ag", "2c", 0.5, 0.5, 0], ["Al", "4e", 0.3635, 0, 0], ["Al", "4j", 0.5, 0, 0.379]], "relaxed_in": "r²SCAN", "starting_structure": "a calculated one from the Alexandria database"}, "ground_state": {"method": "r²SCAN", "program": "our DFT code", "energy_above_hull_meV_per_atom": 79, "magnetic_order": "none"}, "notes_on_the_results": {"notes": ["Within 1.5 eV of the Fermi level the density of states, per eV and atom and averaged over about 0.1 eV, is highest (2.12) at the upper end of that range. Within 1.5 eV of the Fermi level it is lowest (0.68) at the lower end of that range."]}, "run_times": {"this_property": ["Our DFT code, r²SCAN single point with density of states (18 atoms, 5×5×5 k-mesh, 9×9×9 k-mesh for the density of states): 85 s on 16 vCPUs (AMD EPYC)."]}}